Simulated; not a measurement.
{"formula": "CrO(PO4)", "space_group": "Cc", "property": "electric field gradients and quadrupole couplings", "method": {"name": "r²SCAN+U (U = 1 eV on Cr)", "program": "dft", "known_error": "In our tests on 74 crystals, none a known magnet or with a U, 83 quadrupole couplings lay typically 10% from the measured ones, but small ones can be far off, and in four salts with nearly degenerate d orbitals Fe's Mössbauer splittings were mostly 1.6 to 3 times too large."}, "notes": ["The gradients are for atoms at rest. Vzz is the tensor's principal value of largest size. A coupling is the size of eQVzz/h, for the isotope's tabulated quadrupole moment Q (Stone, IAEA, INDC(NDS)-0833, 2021). A site's number counts its element's sites in the structure's order.", "The gradients are those of the magnetic state, whose order, uneven filling of the orbitals or slight distortion can give a site a gradient or an asymmetry that the structure's symmetry forbids. Where it makes a site's atoms differ, the largest is given. An NQR line leaves out the hyperfine field of that order, which would split it.", "The remaining notes are on the crystal's structure and ground state.", "In our tests on oxides, the gap in r²SCAN with a U missed measured ones by 0.5 eV on average, and was about as often too wide as too narrow.", "r²SCAN+U can choose the wrong magnetic order, or give one to a crystal that really has none."], "caution": "The crystal's structure or ground state is in some doubt; see the notes after the results.", "structure": {"cell": {"a": 7.198, "b": 6.843, "c": 7.162, "beta": 113.54}, "sites": [["Cr", "4a", 0, 0.2228, 0], ["P", "4a", 0.1995, 0.3777, 0.7025], ["O", "4a", 0.0485, 0.5098, 0.5384], ["O", "4a", 0.0826, 0.2379, 0.7847], ["O", "4a", 0.1827, 0.1407, 0.1811], ["O", "4a", 0.3041, 0.2394, 0.6044], ["O", "4a", 0.3577, 0.4958, 0.8725]], "relaxed_in": "r²SCAN+U (U = 1 eV on Cr)", "starting_structure": "a calculated one from the Open Quantum Materials Database"}, "values": {"sites": {"Cr": {"Vzz_1e21_V_per_m2": 11.6, "asymmetry": 0.17, "isotope": "53Cr", "quadrupole_coupling_size_MHz": 42.0, "highest_NQR_line_MHz": 21.1}, "P": {"Vzz_1e21_V_per_m2": 0.91, "asymmetry": 0.75}, "O1": {"Vzz_1e21_V_per_m2": 11.1, "asymmetry": 0.53, "Vzz_axis": "at 15° to its shortest bond (to P)", "isotope": "17O", "quadrupole_coupling_size_MHz": 6.88, "highest_NQR_line_MHz": 1.97}, "O2": {"Vzz_1e21_V_per_m2": 10.8, "asymmetry": 0.1, "Vzz_axis": "at 16° to its shortest bond (to P)", "isotope": "17O", "quadrupole_coupling_size_MHz": 6.68, "highest_NQR_line_MHz": 2.0}, "O3": {"Vzz_1e21_V_per_m2": 1.25, "asymmetry": 0.15, "Vzz_axis": "at 89° to its shortest bond (to Cr)", "isotope": "17O", "quadrupole_coupling_size_MHz": 0.773, "highest_NQR_line_MHz": 0.231}, "O4": {"Vzz_1e21_V_per_m2": 10.6, "asymmetry": 0.33, "Vzz_axis": "at 19° to its shortest bond (to P)", "isotope": "17O", "quadrupole_coupling_size_MHz": 6.55, "highest_NQR_line_MHz": 1.92}, "O5": {"Vzz_1e21_V_per_m2": 11.3, "asymmetry": 0.41, "Vzz_axis": "towards a neighbouring P", "isotope": "17O", "quadrupole_coupling_size_MHz": 7.03, "highest_NQR_line_MHz": 2.04}}}, "ground_state": {"method": "r²SCAN+U", "program": "dft", "energy_above_hull_meV_per_atom": 32, "magnetic_order": "antiferromagnetic"}, "notes_on_the_results": {"notes": ["By Löwdin's projections, O1's p orbital along the axis of Vzz holds 1.51 electrons, and the two across it 1.77 each on average; O2's p orbital along the axis of Vzz holds 1.51 electrons, and the two across it 1.76 each on average; O5's p orbital along the axis of Vzz holds 1.52 electrons, and the two across it 1.77 each on average. These counts move charge from anions to cations, so they compare only between sites with like neighbours, and to about 0.03 electron. In our tests such counts followed large changes of a gradient, but not always those of about 10%.", "The remaining notes are on the crystal's structure and ground state.", "Another structure of this formula, one from the Materials Project in space group P4/n, lies 5 meV per atom below the crystal.", "The electrons with a U may settle in several states, and this is the lowest that a search found in this cell."]}, "run_times": {"this_property": ["r²SCAN+U single point with electric field gradients (28 atoms, 126 k-points, spin-polarised): 45 s on 16 vCPUs (AMD EPYC).", "r²SCAN+U single point (28 atoms, 126 k-points, spin-polarised): 60 s on 16 vCPUs (AMD EPYC).", "Together these used 28 vCPU-minutes."]}}